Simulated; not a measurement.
{"formula": "KFeMo2O8", "space_group": "P-3m1", "property": "electronic permittivity and Born charges", "method": {"name": "HSE06 perturbation theory, with the ions held, on the structure from r²SCAN+U (U = 2.5 eV on Fe and 2.7 eV on Mo), in its magnetic order and averaged over that order's domains", "program": "dft", "known_error": "In our tests of HSE06 on 15 magnetic insulators, beside four in which it gave no value or didn't finish, the electronic permittivity was typically 6% from the measured one, and no crystal's mean error was much over 10%, except in two compounds of Eu, whose values were 20 and 51% too high."}, "notes": ["The indices and the reflectance, at normal incidence, hold well below the gap and above the vibrations, and the polarisability is by Clausius and Mossotti's relation. A single permittivity is a mean over directions, and the single index and the reflectance follow from the mean electronic permittivity. The principal indices are listed lowest first, and the birefringence is their spread.", "Tensors have x along a and y in the plane of a and b, and a Born tensor is that of the atom at its site's listed position, with a row for each direction of the field. An element's sites are numbered in the structure's order.", "The structure's stability wasn't tested in HSE06.", "The remaining notes are on the crystal's structure and ground state.", "In our tests on oxides, the gap in r²SCAN with a U missed measured ones by 0.5 eV on average, and was about as often too wide as too narrow.", "r²SCAN+U can choose the wrong magnetic order, or give one to a crystal that really has none."], "values": {"electronic_permittivity": 3.35, "refractive_index": 1.83, "principal_refractive_indices": [1.757, 1.864, 1.864], "birefringence": 0.107, "reflectance_below_the_gap": 0.086, "electronic_polarisability_Å3_per_formula_unit": 20.8, "electronic_permittivity_tensor": [[3.48, 0, 0], [0, 3.48, 0], [0, 0, 3.09]], "born_charges_e": [{"site": "K", "mean": 1.23, "tensor": [[1.23, 0, 0], [0, 1.23, 0], [0, 0, 1.25]]}, {"site": "Fe", "mean": 5.32, "tensor": [[5.77, 0, 0], [0, 5.77, 0], [0, 0, 4.41]]}, {"site": "Mo", "mean": 4.48, "tensor": [[4.75, 0, 0], [0, 4.75, 0], [0, 0, 3.94]]}, {"site": "O1", "mean": -1.34, "tensor": [[-0.67, 0, 0], [0, -0.67, 0], [0, 0, -2.67]]}, {"site": "O2", "mean": -2.14, "tensor": [[-3.36, 1.45, 1.24], [1.45, -1.69, -0.72], [0.97, -0.56, -1.36]]}]}, "structure": {"cell": {"a": 5.693, "c": 7.061}, "sites": [["K", "1a", 0, 0, 0], ["Fe", "1b", 0, 0, 0.5], ["Mo", "2d", "1/3", "2/3", 0.252], ["O", "2d", "1/3", "2/3", 0.0081], ["O", "6i", 0.162, 0.838, 0.331]], "relaxed_in": "r²SCAN+U (U = 2.5 eV on Fe and 2.7 eV on Mo)", "starting_structure": "a calculated one from the Materials Project"}, "ground_state": {"method": "r²SCAN+U", "program": "dft", "energy_above_hull_meV_per_atom": 0, "magnetic_order": "antiferromagnetic"}, "run_times": {"this_property": ["HSE06 single point (24 atoms, 12 k-points, spin-polarised): 41 s on 16 vCPUs (AMD EPYC).", "HSE06 DFPT permittivity and Born charges with their ground state (24 atoms, 12 k-points, further k-points of its own for the field's response, spin-polarised): 3.9 min on 32 vCPUs (AMD EPYC).", "Together these used 2.3 vCPU-hours."]}}